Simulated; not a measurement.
{"formula": "Rb2LuSi4O10F", "space_group": "P2_1/m", "property": "refractive index and optical absorption", "method": {"name": "r²SCAN by independent particles, moved to HSE06's gap, without excitons, local fields, phonons or spin–orbit coupling", "program": "dft", "known_error": "In our tests on 54 crystals with direct gaps over 1.2 eV, it missed the refractive index measured below the gap by 3% on average, while Abbe numbers were about a quarter too high, and absorption near the edge was often only half the measured."}, "notes": ["r²SCAN puts lutetium's filled 4f level too high, so it may form the valence top here or mix into it, where a real crystal's doesn't.", "The onsets share the error of HSE06's gap. In our tests on 19 crystals other than halides to which it gave over 6 eV, HSE06 missed the measured gap, mostly an edge of absorption, by 0.65 eV on average, and was usually too narrow.", "The remaining notes are on the crystal's structure and ground state.", "The gap in r²SCAN is typically 20 to 30% too narrow, by our tests."], "caution": "Some of these results are doubtful; see the notes after them.", "values": {"refractive_index_at_long_wavelengths": 1.55, "electronic_permittivity": 2.4, "refractive_index_at_589_nm": 1.56, "refractive_index_at_589_nm_by_polarisation": {"along b": 1.55, "at 50° from a": 1.56, "at 28° from c": 1.57}, "birefringence_at_long_wavelengths": 0.02, "birefringence_at_589_nm": 0.021, "abbe_number": 79, "onset_of_direct_absorption_at_1_per_μm_eV": 7.06, "onset_above_band_gap_eV": 0.36, "onset_of_direct_absorption_at_10_per_μm_eV": 8.91, "direct_absorption_at_589_nm_per_μm": 0, "efficiency_of_an_ideal_solar_cell_0.5_μm_thick_by_direct_absorption_percent": 0.0}, "structure": {"cell": {"a": 11.683, "b": 8.537, "c": 11.854, "beta": 111.74}, "sites": [["Rb", "2e", 0.0021, 0.25, 0.4698], ["Rb", "2e", 0.0827, 0.25, 0.08], ["Rb", "2e", 0.4641, 0.25, 0.0302], ["Rb", "2e", 0.5551, 0.25, 0.4487], ["Lu", "4f", 0.2938, 0.0034, 0.7098], ["Si", "4f", 0.0172, 0.0688, 0.7542], ["Si", "4f", 0.224, 0.5675, 0.9638], ["Si", "4f", 0.2448, 0.0669, 0.3835], ["Si", "4f", 0.3866, 0.5625, 0.2281], ["O", "2e", 0.2775, 0.25, 0.3664], ["O", "2e", 0.5975, 0.25, 0.7836], ["O", "2e", 0.8183, 0.25, 0.0363], ["O", "2e", 0.9704, 0.25, 0.7466], ["O", "4f", 0.094, 0.0293, 0.8987], ["O", "4f", 0.096, 0.0335, 0.6734], ["O", "4f", 0.1054, 0.0419, 0.2831], ["O", "4f", 0.2563, 0.0239, 0.5166], ["O", "4f", 0.2734, 0.5039, 0.1044], ["O", "4f", 0.3204, 0.5394, 0.9011], ["O", "4f", 0.3418, 0.5345, 0.3424], ["O", "4f", 0.4903, 0.53, 0.7533], ["F", "2e", 0.3212, 0.25, 0.7498], ["F", "2e", 0.732, 0.25, 0.3228]], "relaxed_in": "r²SCAN", "starting_structure": "a measured one from the Crystallography Open Database"}, "ground_state": {"method": "r²SCAN", "program": "dft", "energy_above_hull_meV_per_atom": 0, "magnetic_order": "none"}, "notes_on_the_results": {"notes": ["Every transition is moved up by 1.27 eV, which makes the least direct gap 6.75 eV, as in HSE06. The band gap in HSE06 is 6.70 eV, and without phonons nothing is absorbed between the two.", "The transition across r²SCAN's least direct gap, at Γ, is forbidden or nearly so: its Kane energy 2|p|²/m is under 0.01 eV. The first transition at that point whose mean Kane energy is 1 eV or more lies 1.88 eV higher.", "Direct absorption that is under 1 per μm, but can still matter in a thick piece, begins at the least direct gap of 6.75 eV.", "Some polarisation reaches 1 per μm at 6.87 eV, and at 7.30 eV all of them do, a spread of 0.43 eV. The first polarisation lies at 52° from c and the last at 28° from a, 88° apart.", "Up to 14 eV, the mean ε₂, smoothed by 0.1 eV, has peaks of 2.3 at 10.1 eV and 2.2 at 12.2 eV.", "Spin–orbit coupling, which is left out, narrows the band gap by 0.26 eV, and may move the onsets by as much."]}, "run_times": {"this_property": ["HSE06 single point with band energies (72 atoms, 9 k-points, bands at 7 k-points): 68 s on 32 vCPUs (Intel Xeon).", "r²SCAN single point with independent-particle optics (72 atoms, 24 k-points, 12-point k-mesh for the optics, 499 bands, k·p interpolation between the k-points): 70 s on 16 vCPUs (AMD EPYC).", "r²SCAN single point with independent-particle optics (72 atoms, 24 k-points, 1 k-point for the optics, 160 empty bands): 42 s on 16 vCPUs (AMD EPYC).", "Together these used 66 vCPU-minutes."]}}